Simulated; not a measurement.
{"material": "amorphous Si₆₆N₂₆C₈ at 2.588 g/cm³", "nominal_atomic_percent": {"C": 8.0, "N": 26.0, "Si": 66.0}, "how_its_cells_were_made": "Learned potentials (NEPs) cooled 6 melts of about 100 atoms (starting temperature 3300 to 4100 K) at 7.5 to 35 K/ps, at the stated density. Of several coolings of each, the amorphous one of lowest energy was annealed by the learned potential PET-MAD. The amorphous ones were 5 from NEP89 and 1 from the NEP fitted to PBEsol. VASP, in r²SCAN+rVV10 without spin, then relaxed each glass's atoms at 0 K. Springs hindered gas molecules from forming while it was hot. The density is an input. So fast a quench leaves far more dangling bonds than a real film has, and the composition may really crystallise or unmix.", "cell": "Number 3 of 6. One cell's values scatter about the glass's.", "atoms_in_the_cell": {"C": 8, "N": 26, "Si": 66}, "structure": {"method": "A learned potential's quench, last relaxed in r²SCAN+rVV10 by our DFT code.", "cubic_cell_side_angstrom": 11.408, "positions_angstrom": {"C": [[10.16, 5.97, 10.08], [0.55, 7.47, 2.44], [9.94, 5.87, 0.1], [10.39, 7.16, 9.3], [7.36, 6.59, 2.07], [0.16, 10.81, 5.73], [10.71, 2.2, 0.87], [9.37, 2.98, 5.47]], "N": [[10.7, 10.09, 2.78], [1.51, 3.16, 11.36], [8.84, 11.2, 0.78], [9.39, 8.43, 1.45], [10.75, 4.95, 7.45], [2.13, 1.64, 5.22], [2.17, 0.22, 7.65], [10.85, 7.91, 6.46], [11.28, 1.37, 3.85], [0.27, 0.89, 9.59], [1.86, 2.98, 2.77], [1.79, 0.55, 0.55], [2.27, 10.22, 10.1], [11.21, 4.63, 1.92], [1.46, 6.02, 11.37], [0.35, 9.66, 8.36], [0.7, 3.96, 5.14], [9.2, 7.76, 4.19], [9.04, 9.46, 9.27], [0.11, 2.13, 7.12], [11.15, 9.85, 11.16], [9.73, 2.92, 9.17], [7.78, 4.89, 3.95], [9.49, 0.31, 7.68], [8.67, 1.3, 3.1], [7.73, 7.54, 10.74]], "Si": [[4.7, 9.29, 8.05], [6.82, 9.61, 7.05], [2.76, 10.2, 3.54], [10.7, 9.09, 9.62], [4.76, 4.37, 2.83], [3.5, 2.46, 2.48], [1.4, 10.27, 0.2], [9.3, 8.4, 5.84], [5.8, 3.24, 6.4], [1.95, 8.7, 1.74], [5.58, 0.17, 1.84], [1.08, 2.55, 4.22], [5.84, 7.8, 2.0], [6.98, 0.85, 9.77], [0.73, 3.24, 1.54], [10.85, 3.59, 6.3], [1.16, 0.91, 6.43], [1.92, 6.88, 3.7], [6.39, 8.63, 11.24], [2.22, 6.32, 7.29], [10.32, 8.35, 2.92], [4.47, 4.72, 5.12], [9.11, 1.42, 1.44], [6.49, 10.78, 5.02], [8.02, 3.0, 9.72], [10.51, 1.53, 8.4], [8.49, 7.8, 9.22], [7.57, 7.35, 7.09], [3.99, 10.2, 10.25], [3.88, 0.14, 7.83], [3.14, 4.9, 8.87], [3.56, 1.07, 0.62], [0.17, 6.15, 1.15], [5.19, 5.38, 10.04], [3.87, 6.44, 2.24], [8.25, 10.79, 8.46], [4.75, 3.32, 8.57], [0.36, 11.05, 3.83], [1.42, 4.55, 10.35], [6.82, 4.58, 8.42], [7.17, 10.92, 0.25], [7.77, 3.22, 0.73], [0.65, 1.62, 11.12], [1.27, 10.99, 8.95], [2.35, 8.65, 5.19], [7.81, 6.66, 3.89], [10.64, 4.42, 9.12], [6.97, 4.76, 2.36], [0.56, 9.25, 6.65], [11.23, 6.65, 7.59], [5.12, 0.97, 6.0], [5.88, 6.72, 5.52], [8.59, 7.08, 0.76], [3.49, 0.98, 4.37], [2.88, 7.04, 0.25], [3.96, 7.78, 6.48], [7.75, 3.47, 4.97], [4.61, 7.74, 10.0], [10.0, 10.0, 1.1], [5.22, 9.75, 3.27], [7.0, 1.35, 3.59], [9.7, 11.03, 6.01], [4.66, 1.29, 9.81], [9.9, 4.07, 0.87], [9.67, 1.48, 4.51], [2.0, 5.13, 5.28]]}}, "density": {"method": "It's an input.", "g_per_cm3": 2.59}, "pressure": {"method": "The static pressure at that density, in r²SCAN+rVV10 by our DFT code.", "known_error": "It was within 1.5 GPa of VASP's in 19 films. It depends on the quench, and isn't a prediction of a deposited film's stress.", "gpa": -1.6}, "thermal_conductivity": {"method": "Calculated by the harmonic theory of Allen and Feldman, in r²SCAN+rVV10 without spin, by our plane-wave PAW DFT code. That relaxed the cell's atoms again at its volume, to 0.003 eV/Å, and found its force constants by perturbation theory, at 500 eV and the k-point (¼, ¼, ¼). They were interpolated to 4×4×4 wavevectors. The long-ranged forces of the Born charges are left out in this cell, where the filled and empty levels at that k-point, which may be a defect's, lie within 0.5 eV, and the levels there are smeared by 0.05 eV. A mode's diffusivity sums its couplings to the others by the heat flux, and we gave that sum's delta function a Gaussian's standard deviation of 1.4 meV, which is four spacings of the lower half of the modes. The modes have Bose–Einstein statistics, and the structure is frozen at every temperature. Anharmonicity, the long free paths of sound waves, any electrons' heat and a film's interfaces are left out.", "known_error": "It failed its check, and can read far too low. For 17 films of silicon nitride, silicon and carbon at room temperature, it gave a median 0.7 of the measured value, and 0.4 to 1.0 for eight in ten. It told them apart no better than one constant does. Hydrogenated silicon came out at a third of the measured value, and a bulk diamond-like carbon at under a tenth. Three carbon films read 0.8 to 1.5 at room temperature, and 0.4 to 0.9 at 100 K.", "cautions": ["Some of these results are doubtful; see the notes after them."], "at_300_k_w_per_m_k": 0.844, "along_x_y_and_z_at_300_k_w_per_m_k": [0.689, 0.912, 0.93], "by_temperature_w_per_m_k": {"100 K": 0.421, "150 K": 0.603, "200 K": 0.719, "250 K": 0.794, "300 K": 0.844, "400 K": 0.902, "500 K": 0.934, "600 K": 0.953}, "notes_on_the_results": {"cautions": ["In this cell, halving or doubling the Gaussian changes the value at 100 K by 17%."]}}, "run_times": ["r²SCAN+rVV10 relaxation, perturbation theory and Allen–Feldman sums in our DFT code (100 atoms): 678 s on 16 vCPUs (AMD EPYC)."]}